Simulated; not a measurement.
{"formula": "C10H8Cl2N2S2Sn", "space_group": "C2/c", "property": "Mössbauer parameters", "of": {"nucleus": "119Sn"}, "method": {"name": "r²SCAN+rVV10", "program": "dft", "known_error": "In our tests its isomer shifts missed 27 measured ones by 0.12 mm/s on average, and its splittings were typically a quarter off, and too large for tin(II)."}, "notes": ["The parameters are for atoms at rest. Velocities are for the γ ray of 23.87 keV. The splitting has the sign of eQVzz, for the excited level's tabulated quadrupole moment Q of −132 mb (Stone, IAEA, INDC(NDS)-0833, 2021).", "The isomer shift is against CaSnO₃ or SnO₂, from the density at the nucleus by a straight line that is fitted to the measured shifts of 27 sites. How well it ranks similar crystals hasn't been tested.", "Spin–orbit coupling is left out, which can move the gradients at and beside Sn. In our tests it moved some heavy elements' by next to nothing, and Bi's in Bi₂Se₃ by over half.", "The remaining notes are on the crystal's structure and ground state.", "In a crystal of molecules, the gap in r²SCAN+rVV10 was typically 35 to 45% narrower than by G₀W₀ in our tests."], "values": {"sites": {"Sn": {"isomer_shift_mm_per_s": 0.88, "quadrupole_splitting_mm_per_s": 0.69, "Vzz_1e21_V_per_m2": -8.36, "asymmetry": 0.07, "Vzz_axis": "towards a neighbouring S"}}}, "structure": {"cell": {"a": 6.236, "b": 12.81, "c": 16.393, "beta": 100.11}, "sites": [["N", "8f", 0.052, 0.0092, 0.1613], ["H", "8f", 0.0612, 0.1983, 0.5217], ["H", "8f", 0.1388, 0.429, 0.8092], ["H", "8f", 0.1505, 0.4226, 0.5052], ["H", "8f", 0.1972, 0.3025, 0.9264], ["Sn", "4e", 0, 0.8803, 0.25], ["C", "8f", 0.0286, 0.1452, 0.4694], ["C", "8f", 0.146, 0.0092, 0.3882], ["C", "8f", 0.1739, 0.1446, 0.0825], ["C", "8f", 0.191, 0.0776, 0.4552], ["C", "8f", 0.2083, 0.0753, 0.148], ["S", "8f", 0.1745, 0.4182, 0.1409], ["Cl", "8f", 0.1919, 0.2457, 0.6806]], "relaxed_in": "r²SCAN+rVV10", "starting_structure": "a measured one from the Crystallography Open Database"}, "ground_state": {"method": "r²SCAN+rVV10", "program": "dft", "energy_above_hull_meV_per_atom": 253, "magnetic_order": "none"}, "notes_on_the_results": {"notes": ["By Löwdin's projections, Sn's valence shell holds 1.08 s and 1.74 p electrons, of which the p orbital along the axis of Vzz holds 0.64 electrons, and the two across it 0.55 each on average. These counts move charge from anions to cations, so they compare only between sites with like neighbours, and to about 0.03 electron. In our tests an imbalance of under 0.2 electron followed the gradient poorly. In a few test crystals an s electron was worth about +3.6 mm/s of shift, and a p electron −0.4."]}, "run_times": {"this_property": ["r²SCAN+rVV10 single point with electric field gradients (50 atoms, 75 k-points): 19 s on 16 vCPUs (AMD EPYC).", "r²SCAN+rVV10 single point (50 atoms, 75 k-points): 43 s on 16 vCPUs (Intel Xeon).", "Together these used 17 vCPU-minutes."]}}